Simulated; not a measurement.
{"formula": "Sr3SiO", "space_group": "Pnma", "property": "surface energy and band edges", "of": {"face": "(0 1 0)", "terminations": ["half a plane of Sr, with O at 0.29 Å beneath it as cut", "half a plane of Sr, with SrSi at 2.22 Å beneath it as cut"]}, "method": {"name": "r²SCAN+rVV10 on a slab, with HSE06 for the band edges that are marked so", "program": "dft", "known_error": "In our tests on ten faces, ionisation energies were on average 0.4 eV off in HSE06 and 0.8 in r²SCAN, and up to 1.1 and 1.7 too low (MgO), and seven faces' affinities 0.3 and 0.4 eV off on average, and up to 0.9 and 1.2; the surface energy is untested."}, "notes": ["The band edges given are the crystal's own.", "The surface stress is rough: in our test on one face of a metal, it went from 0.8 to 1.9 N/m with the mesh and the thickness.", "The cut leaves half of one plane on each side, and a face that ends in a whole plane can have very different values.", "The cut breaks 9.9 Sr–Si (3.21 to 3.54 Å) and 7.9 Sr–O (2.54 Å) bonds per nm², for the two new faces together.", "The slab's two sides differ, so its energy and stress are their means, and any pair of numbers is in the order of the terminations.", "The slab is bare and stoichiometric. A learned potential (PET-OMat) chose its cut and starting positions, from which r²SCAN+rVV10 relaxed it, with its middle held. A reconstruction may have been missed."], "caution": "Some of these results are doubtful; see the notes after them.", "values": {"mean_surface_energy_J_per_m2": 1.04, "ionisation_energy_eV": [2.02, 2.33], "electron_affinity_eV": [1.54, 1.84], "ionisation_energy_hse06_eV": [1.84, 2.25], "electron_affinity_hse06_eV": [1.13, 1.55], "work_function_eV": [2.06, 2.36], "mean_tensile_surface_stress_averaged_over_directions_N_per_m": 0.1, "outer_atoms_move_out_from_slab_middle_A": [{"Sr": -0.26}, {"Sr": -0.19}]}, "structure": {"cell": {"a": 7.099, "b": 10.044, "c": 7.103}, "sites": [["Sr", "4c", 0.0069, 0.25, 0.0559], ["Sr", "8d", 0.2235, 0.0289, 0.7233], ["Si", "4c", 0.4811, 0.25, -0.004], ["O", "4a", 0, 0, 0]], "relaxed_in": "r²SCAN+rVV10", "starting_structure": "a measured one from the Crystallography Open Database", "slab": {"atoms": 120, "thickness_A": 30.1, "surface_cell": {"a": 7.1, "b": 14.2, "gamma": 90.0}}}, "ground_state": {"method": "r²SCAN+rVV10", "program": "dft", "energy_above_hull_meV_per_atom": 0, "magnetic_order": "none"}, "notes_on_the_results": {"notes": ["The slab has no gap, because its faces have states of their own or charge passes between them. Moments or a larger reconstruction could open a gap and lower the energy.", "HSE06 was run on a mesh that is coarse for a slab with no gap, so its band edges are less sure.", "Another cut of this face, which the learned potential puts about as low or lower, wasn't calculated to the end or failed a check.", "The remaining notes are on the crystal's structure and ground state.", "In r²SCAN+rVV10, a gap as narrow as this crystal's is often half the real one, or less."]}, "run_times": {"this_property": ["The learned potential PET-OMat, first guess at the structure, which DFT may not use (20 atoms): 10 s on 4 vCPUs (AMD EPYC).", "The learned potential PET-OMat, screening and relaxations of candidate slabs, 3 runs (at most 128 atoms): from 53 s (1 face) to 4.7 min (12 faces) on 16 vCPUs (Intel Xeon), summing to 6.4 min.", "r²SCAN+rVV10 relaxation in a fixed cell, 6 runs (cell with vacuum): from 3.8 min (40 atoms, 12 k-points, 7 steps) to 28 min (80 atoms, 18 k-points, 3 steps) on 16 vCPUs (AMD EPYC), summing to 71 min.", "r²SCAN+rVV10 relaxation in a fixed cell (120 atoms, 18 k-points, cell with vacuum, 8 steps): 82 min on 32 vCPUs (AMD EPYC).", "r²SCAN+rVV10 single point, 17 runs: from 7 s (20 atoms, 60 k-points) to 20 min (80 atoms, 32 k-points, cell with vacuum) on 16 vCPUs (AMD EPYC), summing to 47 min.", "r²SCAN+rVV10 single point, 2 runs (120 atoms, 32 k-points, cell with vacuum): 25 to 26 min each on 32 vCPUs (AMD EPYC).", "r²SCAN+rVV10 single point with band energies, 2 runs (60 atoms, 12 k-points, bands at 14 k-points, cell with vacuum): 4.3 to 5.0 min each on 16 vCPUs (AMD EPYC).", "r²SCAN+rVV10 single point with band energies (20 atoms, 32 k-points, bands at 1 k-point): 17 s on 4 vCPUs (AMD EPYC).", "HSE06 single point, 2 runs: 54 s (20 atoms, 32 k-points) and 91 min (80 atoms, 6 k-points, cell with vacuum) on 32 vCPUs (AMD EPYC).", "HSE06 single point, 2 runs (40 atoms, 6 k-points, cell with vacuum): 14 to 18 min each on 16 vCPUs (AMD EPYC).", "Together these used 165 vCPU-hours.", "These runs were for 4 cuts of its faces together."]}}